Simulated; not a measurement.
{"formula": "Co24Ni5", "space_group": "I-43m", "property": "magnetocrystalline anisotropy and orbital moments", "method": {"name": "r²SCAN with spin–orbit coupling, by second variation with a local stand-in for r²SCAN's exchange–correlation kernel in the spins' response", "program": "dft", "known_error": "We haven't tested its orbital moments against measurements."}, "notes": ["Orbital moments are means over a site's atoms, within atomic spheres, in second variation, and positive where parallel to the atom's spin.", "The finest k-mesh has 125 points, with 173 empty bands and a smearing of 0.1 eV.", "An element's sites are numbered as they come in the structure.", "The remaining notes are on the crystal's structure and ground state.", "r²SCAN puts the magnetic metals Cr, Fe and Co too low in energy beside many of their compounds, so one that has been made can seem unstable, most of all where that element is among its competing phases.", "r²SCAN can give a metal moments that are too large, or that the real one lacks, and can choose the wrong order."], "structure": {"cell": {"a": 8.572}, "sites": [["Co", "24g", 0.0911, 0.0911, 0.2817], ["Co", "24g", 0.142, 0.142, 0.5377], ["Ni", "2a", 0, 0, 0], ["Ni", "8c", 0.3211, 0.3211, 0.3211]], "relaxed_in": "r²SCAN", "starting_structure": "a calculated one from the Open Quantum Materials Database"}, "values": {"anisotropy_constant_MJ_per_m3": null, "spin_magnetisation_T": 1.75, "orbital_moments_μB": {"spins along a": {"Co1": 0.064, "Co2": 0.074, "Ni1": 0.052, "Ni2": 0.051}}}, "ground_state": {"method": "r²SCAN", "program": "dft", "energy_above_hull_meV_per_atom": 74, "magnetic_order": "ferromagnetic"}, "notes_on_the_results": {"notes": ["Spin–orbit coupling is added to the collinear state by second variation. In r²SCAN the spin moments within atomic spheres are Co1 1.94, Co2 1.97, Ni1 0.67, Ni2 0.73 μB.", "The crystal and its order are cubic, so to second order in the coupling no direction is favoured. The fourth-order constant that is left isn't calculated. In a metal it is usually some hundredths of a MJ/m³, but can be much more where an atom has a large orbital moment."]}, "run_times": {"this_property": ["r²SCAN single point with force-theorem magnetic anisotropy (29 atoms, 5×5×5 k-mesh, spin-polarised): 3.5 min on 16 vCPUs (Intel Xeon)."]}}